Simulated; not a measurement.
{"material": "amorphous Sb₅₇Te₄₃", "nominal_atomic_percent": {"Sb": 57.0, "Te": 43.0}, "how_its_cells_were_made": "A learned potential (a NEP) cooled 6 melts of about 100 atoms (starting temperature 1200 K) at 0.7 to 6.3 K/ps, under 0.3 GPa, and another, PET-MAD, annealed them. VASP, in r²SCAN+rVV10 without spin, then relaxed each glass's atoms and volume at 0 K. The melts were cooled under a load, which was chosen to bring six trial glasses near their measured densities. So fast a quench leaves more disorder than a real glass has, and the composition may really crystallise or unmix.", "cell": "Number 4 of 6. One cell's values scatter about the glass's.", "atoms_in_the_cell": {"Sb": 58, "Te": 44}, "structure": {"method": "A learned potential's quench, last relaxed in r²SCAN+rVV10 by our DFT code.", "cubic_cell_side_angstrom": 15.283, "positions_angstrom": {"Sb": [[5.37, 0.26, 3.87], [4.41, 3.29, 9.53], [12.65, 10.91, 9.03], [2.19, 13.6, 2.47], [10.03, 3.93, 6.41], [11.2, 1.95, 11.81], [6.86, 6.22, 1.3], [7.48, 2.86, 3.77], [4.8, 12.03, 0.7], [1.72, 13.68, 6.5], [14.55, 11.72, 2.96], [5.68, 9.65, 14.6], [6.63, 13.28, 9.91], [6.87, 3.97, 12.16], [10.85, 6.78, 9.39], [9.21, 6.57, 5.63], [12.86, 9.45, 11.53], [6.88, 5.65, 4.2], [13.23, 0.35, 6.66], [4.04, 9.69, 7.84], [3.44, 2.76, 5.24], [13.99, 4.68, 13.33], [14.36, 12.24, 14.68], [4.48, 6.1, 10.25], [0.64, 6.24, 4.85], [12.73, 14.0, 3.01], [8.15, 3.76, 8.62], [10.29, 1.98, 3.83], [8.67, 10.23, 9.78], [6.79, 0.66, 11.19], [6.27, 2.96, 6.43], [9.97, 5.96, 13.78], [10.35, 12.51, 2.13], [10.59, 12.24, 10.6], [14.43, 3.75, 5.04], [6.54, 11.33, 2.93], [3.58, 0.03, 8.14], [7.15, 2.58, 14.67], [0.25, 7.65, 1.7], [1.52, 8.86, 10.82], [2.05, 9.91, 1.91], [5.49, 8.92, 4.2], [11.36, 6.67, 3.44], [13.09, 9.16, 2.56], [7.95, 14.29, 2.53], [1.94, 0.12, 11.25], [1.71, 5.95, 11.02], [5.15, 0.57, 13.61], [0.2, 8.1, 14.14], [1.15, 6.35, 7.73], [1.01, 2.32, 3.31], [9.64, 4.33, 11.28], [12.97, 14.42, 11.57], [11.94, 13.19, 5.67], [0.33, 15.01, 4.3], [10.14, 11.64, 14.64], [14.88, 1.01, 12.73], [14.31, 1.65, 1.12]], "Te": [[10.31, 10.39, 3.83], [3.27, 2.59, 12.07], [0.63, 14.73, 0.05], [7.19, 11.59, 12.04], [0.73, 9.2, 8.14], [7.53, 6.48, 8.22], [14.86, 12.3, 11.89], [2.85, 9.54, 4.85], [8.01, 9.65, 0.99], [1.62, 10.55, 14.23], [4.17, 8.11, 1.25], [12.17, 9.74, 14.92], [5.12, 4.05, 0.64], [4.24, 13.01, 4.62], [15.01, 14.52, 8.51], [11.15, 1.04, 8.57], [10.83, 9.2, 7.72], [0.65, 3.57, 15.1], [11.99, 14.05, 14.26], [4.0, 6.68, 7.49], [6.87, 13.74, 15.02], [9.38, 14.93, 5.18], [12.29, 4.82, 7.75], [11.9, 3.09, 14.43], [2.08, 3.2, 7.76], [13.22, 7.9, 5.24], [9.57, 14.03, 8.65], [9.67, 0.89, 1.25], [2.54, 6.52, 13.7], [13.45, 6.9, 10.46], [3.32, 5.25, 4.03], [6.67, 9.85, 6.75], [10.08, 8.84, 11.84], [9.08, 0.16, 12.7], [3.88, 12.71, 9.3], [3.15, 13.62, 13.0], [7.27, 6.66, 13.13], [9.28, 4.82, 1.01], [12.85, 4.37, 2.77], [3.63, 0.6, 1.63], [14.53, 11.56, 5.73], [6.22, 0.17, 7.07], [4.28, 9.51, 10.72], [14.27, 3.14, 10.94]]}}, "density": {"method": "The volume that VASP's r²SCAN+rVV10 gave after the learned potential's quench.", "known_error": "It was about 4% under the measured density in 32 chalcogenide glasses and films.", "g_per_cm3": 5.9}, "thermal_conductivity": {"method": "Calculated by the harmonic theory of Allen and Feldman, in r²SCAN+rVV10 without spin, by our plane-wave PAW DFT code. That relaxed the cell's atoms again at its volume, to 0.003 eV/Å, and found its force constants by perturbation theory, at 300 eV and Γ. They were interpolated to 4×4×4 wavevectors. The long-ranged forces of the Born charges are left out in this cell, where the filled and empty levels at that k-point, which may be a defect's, lie within 0.5 eV, and the levels there are smeared by 0.05 eV. A mode's diffusivity sums its couplings to the others by the heat flux, and we gave that sum's delta function a Gaussian's standard deviation of 0.26 meV, which is four spacings of the lower half of the modes. The modes have Bose–Einstein statistics, and the structure is frozen at every temperature. Anharmonicity, the long free paths of sound waves, any electrons' heat and a film's interfaces are left out.", "known_error": "It usually reads low, and it failed its check on changes. For about 35 chalcogenide glasses and films at room temperature, it gave a median of about 0.75 of the measured value, and 0.6 to 1.15 for eight in ten. Most bulk selenides read about 0.7, as did Ge₂Sb₂Te₅, the best-measured film, while one laboratory's films and two Te-rich glasses mostly read high. It followed the changes among bulk Ge–Ga–Se glasses, but among like tellurides it did worse than assuming none. Other temperatures are unchecked, and many such glasses soften or crystallise below 600 K.", "cautions": ["Some of these results are doubtful; see the notes after them."], "at_300_k_w_per_m_k": 0.147, "along_x_y_and_z_at_300_k_w_per_m_k": [0.146, 0.14, 0.154], "by_temperature_w_per_m_k": {"100 K": 0.138, "150 K": 0.143, "200 K": 0.145, "250 K": 0.146, "300 K": 0.147, "400 K": 0.148, "500 K": 0.148, "600 K": 0.148}, "notes_on_the_results": {"cautions": ["In this cell, some interpolated modes away from Γ are imaginary, and are left out."]}}, "notes_on_the_results": {"remarks": ["5 of the 6 melts showed Bragg peaks at first, and ended amorphous only when cooled again, faster."]}, "run_times": ["r²SCAN+rVV10 relaxation, perturbation theory and Allen–Feldman sums in our DFT code (102 atoms): 3,618 s on 16 vCPUs (AMD EPYC)."]}